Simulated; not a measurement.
{"formula": "Cs2SiB4O9", "space_group": "C2", "property": "effective masses", "method": {"name": "r²SCAN without spin–orbit coupling or phonons, as the bare bands' conductivity masses, averaged over each edge's carriers at 300 K", "program": "The DFT code and BoltzTraP2 26.3.1", "known_error": "We have no test on bands as narrow as its holes', whose masses depend strongly on the functional, and whose real carriers often hop as small polarons, while in our tests the electrons' masses of 12 semiconductors were 8% off HSE06's."}, "notes": ["A carrier's mass is the harmonic mean over directions.", "The distance to the next band is the least at one k-point, among the states within 0.1 eV of the edge.", "Values are capped at 50 mₑ. A heavier mass is only rough, and the interpolation's noise can make it far too light.", "The remaining notes are on the crystal's structure and ground state.", "The gap in r²SCAN is typically 20 to 30% too narrow, by our tests."], "structure": {"cell": {"a": 9.393, "b": 10.05, "c": 6.716, "beta": 134.14}, "sites": [["Cs", "2a", 0, 0, 0], ["Cs", "2b", 0, 0.2778, 0.5], ["Si", "2a", 0, 0.5154, 0], ["B", "4c", 0.0578, 0.6749, 0.3885], ["B", "4c", 0.2242, 0.816, 0.798], ["O", "2b", 0, 0.5938, 0.5], ["O", "4c", 0.1099, 0.7641, 0.835], ["O", "4c", 0.1255, 0.599, 0.2838], ["O", "4c", 0.1574, 0.422, 0.0311], ["O", "4c", 0.2261, 0.7672, 0.611]], "relaxed_in": "r²SCAN", "starting_structure": "a calculated one from the Materials Project"}, "values": {"electron_mass_mₑ": 0.61, "electron_masses_by_direction_mₑ": {"at 11° from c": 0.54, "across that direction": 0.66}, "electron_density_of_states_mass_mₑ": 0.6, "effective_density_of_conduction_states_at_300_K_per_cm3": 1.2e+19, "conduction_bottom_at": "Γ", "distance_to_the_next_conduction_band_eV": 1.19, "hole_mass_mₑ": 17, "hole_masses_by_direction_mₑ": {"at 3° from the normal to the bc plane": 6.2, "along b": "over 50", "at 3° from c": "over 50"}, "hole_density_of_states_mass_mₑ": 18, "effective_density_of_valence_states_at_300_K_per_cm3": 1.9e+21, "valence_top_at": "Γ", "distance_to_the_next_valence_band_eV": 0.41}, "ground_state": {"method": "r²SCAN", "program": "dft", "energy_above_hull_meV_per_atom": 0, "magnetic_order": "none"}, "notes_on_the_results": {"notes": ["Holes, whose edge lies at Γ: 6.20 mₑ at 3° from the normal to the bc plane, 110 along b and 200 at 3° from c, with a harmonic mean of 17.1. Their density-of-states mass, with all bands and valleys, is 17.8 mₑ. At the edge's own wavevector, the next band lies 0.64 eV lower. Among the states within 0.1 eV of the edge, that vertical distance falls to about 0.41 eV."]}, "run_times": {"this_property": ["r²SCAN single point with band energies, 5 runs (16 atoms, 48 k-points): from 11 s (bands at 68 k-points) to 62 s (bands at 320 k-points) on 16 vCPUs (Intel Xeon), summing to 2.3 min.", "BoltzTraP2, band interpolation and Boltzmann transport (16 atoms, 2 bands, 415 irreducible k-points): 4 s on 4 vCPUs (AMD EPYC).", "Together these used 37 vCPU-minutes."]}}